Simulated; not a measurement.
{"formula": "BaCaSn3", "space_group": "P4_2/mmc", "property": "orbital make-up of the electronic states", "method": {"name": "r²SCAN, with Löwdin's projections of the states", "program": "our DFT code", "known_error": "In our tests on 61 crystals, our DFT code and VASP agreed within 0.05 eV on a centre and 1 point on a share nine times in ten, but another choice of orbitals often changes a share by 10 to 60% of itself, and typically moves a centre by 0.1 eV, or by 0.3 for an early metal's d and 0.7 for a metal's p."}, "notes": ["Our DFT code projects the states on free atoms' orbitals, made orthogonal by Löwdin's method, and our own script averages over energy, so counts and shares are approximate.", "A shell's centre is the mean energy of the middle 80% of its filled states, over all its element's atoms, and its marks are the means around their 10% and 90% points. Its count includes its share of the bonds, so a formally empty shell has one too.", "Energies are from the Fermi level, and states are counted down to −17 eV. A shell may have gaps between its marks, so its centre is a mean and needn't be a level. Weight in a distant band can pull a mark far out, and the centre too.", "Densities of states are of both spins, and are converged to about 5%, except beside narrow peaks and in dips. Those at the Fermi level are averaged over about 0.1 eV, so beside a steep edge they take in its tail.", "The rest of the states lies in shells that aren't named, such as most elements' outer s, or in no orbital, as between the atoms. Most metals' empty p shells aren't projected on, so their neighbours' counts and shares take in part of that weight.", "The empty d shells of Ba and Ca are projected on for the shares, and not for the counts.", "The d shells of Ba and Ca are wide enough to take in part of the neighbours' states, so their weight at the Fermi level can be too high.", "These states are calculated without spin–orbit coupling, which would split Ba 5p and Sn 5p."], "caution": "The crystal's structure or ground state is in some doubt; see the notes after the results.", "structure": {"cell": {"a": 4.92, "c": 13.649}, "sites": [["Ba", "2e", 0, 0, 0.25], ["Ca", "2c", 0, 0.5, 0], ["Sn", "2d", 0, 0.5, 0.5], ["Sn", "4h", 0.5, 0.5, 0.1466]], "relaxed_in": "r²SCAN", "starting_structure": "a calculated one from the Alexandria database"}, "values": {"filled_shells": {"Ba 5p": {"electrons_per_atom": 6.0, "centre_eV": -14.04, "lower_mark_eV": -14.1, "upper_mark_eV": -14.0}, "Sn 5s": {"electrons_per_atom": 1.6, "centre_eV": -7.04, "lower_mark_eV": -9.0, "upper_mark_eV": -3.1}, "Sn 5p": {"electrons_per_atom": 3.2, "centre_eV": -2.04, "lower_mark_eV": -6.0, "upper_mark_eV": -0.5}}, "states_at_the_fermi_level_per_eV_per_atom": 0.33, "mean_states_per_eV_per_atom_in_ranges_from_the_fermi_level": {"−1.5 to 0 eV": 0.67, "−0.3 to 0 eV": 0.4, "0 to 0.3 eV": 0.25, "0 to 1.5 eV": 0.4}, "shares_at_the_fermi_level_percent": {"Sn 5p": 60, "Ca 3d": 15, "Ba 5d": 15, "Sn 5s": 8, "the rest": 3}, "states_at_the_fermi_level_per_eV_per_atom_of_its_element": {"Ba 5d": 0.24, "Ca 3d": 0.25, "Sn 5s": 0.046, "Sn 5p": 0.33}}, "ground_state": {"method": "r²SCAN", "program": "our DFT code", "energy_above_hull_meV_per_atom": 70, "magnetic_order": "none"}, "notes_on_the_results": {"notes": ["Within 1.5 eV of the Fermi level the density of states, per eV and atom and averaged over about 0.1 eV, is highest (0.94) at −1.25 eV. Within 1.5 eV of the Fermi level it is lowest (0.21) at +0.25 eV.", "The remaining notes are on the crystal's structure and ground state.", "Another structure of this formula, a measured one (COD 4308071) in space group Cmce, lies 58 meV per atom below the crystal."]}, "run_times": {"this_property": ["Our DFT code, r²SCAN single point with density of states, 2 runs (10 atoms, 147 k-points, 980-point k-mesh for the density of states): 18 to 21 s each on 16 vCPUs.", "Of these, the runs added for the analysis of the shells (methods run: r²SCAN) used 5.6 vCPU-minutes.", "Of these, the runs added for the analysis of the Fermi level (methods run: r²SCAN) used 4.8 vCPU-minutes.", "A calculation may also rest on runs that weren't added for it."]}}